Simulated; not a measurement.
{"formula": "LiGaW2O8", "space_group": "P2/c", "property": "Bader charges", "method": {"name": "r²SCAN, with Bader's analysis of the density", "program": "our DFT code", "known_error": "In our tests on over 100 crystals, our DFT code's and VASP's mean charges of an element differed by 0.01 e in the median, and by about 0.3 e at most, in perchlorates, where our DFT code's match a calculation with all the electrons."}, "notes": ["Sites are numbered by element in the order of the structure's list, and are given only where an element's atoms differ by 0.05 e or more.", "A Bader charge is not an oxidation state: in a salt it's usually smaller, and in an alloy it also counts how the atoms share the space.", "Our own script averages the atoms' charges, and gives any maximum of the density on a bond between two like atoms of a non-metal or metalloid to those atoms.", "The values leave out spin–orbit coupling.", "The remaining notes are on the crystal's structure and ground state.", "A real form can lie above another if it is made at high pressure or temperature. DFT can also misrank two forms, as r²SCAN puts rutile above anatase, and hcp Co above bcc.", "In a wide-gap oxide of Ti, V, Nb, Ta, Mo or W, the gap in r²SCAN is typically 0 to 15% below the measured edge of absorption, by our tests."], "caution": "The crystal's structure or ground state is in some doubt; see the notes after the results.", "values": {"mean_charges_e": {"Li": 0.92, "Ga": 2.06, "W": 3.11, "O": -1.15}, "charges_of_unlike_sites_e": {"O1": -1.02, "O2": -1.14, "O3": -1.24, "O4": -1.2}, "mean_basin_volumes_Å3": {"Li": 3.2, "Ga": 7.0, "W": 8.9, "O": 12.6}}, "structure": {"cell": {"a": 9.3, "b": 5.665, "c": 4.884, "beta": 90.41}, "sites": [["Li", "2e", 0, 0.16, 0.25], ["Ga", "2f", 0.5, 0.1681, 0.25], ["W", "4g", 0.2498, 0.316, 0.7429], ["O", "4g", 0.1278, 0.1203, 0.6007], ["O", "4g", 0.1524, 0.4005, 0.0589], ["O", "4g", 0.3698, 0.3799, 0.426], ["O", "4g", 0.3861, 0.1186, 0.9105]], "relaxed_in": "r²SCAN", "starting_structure": "a calculated one from the Materials Project"}, "ground_state": {"method": "r²SCAN", "program": "our DFT code", "energy_above_hull_meV_per_atom": 7, "magnetic_order": "none"}, "notes_on_the_results": {"notes": ["The remaining notes are on the crystal's structure and ground state.", "The crystal lies 7 meV per atom above another structure of this formula, one built by analogy with a form of LiInW₂O₈, in space group C2/c."]}, "run_times": {"this_property": ["Our DFT code, r²SCAN single point with Bader charges (24 atoms, 150 k-points): 15 s on 16 vCPUs (AMD EPYC)."]}}